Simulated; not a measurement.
{"formula": "C6H7BrO3", "space_group": "P2_12_12_1", "property": "point defect", "of": {"defect": "Br vacancy"}, "method": {"name": "DD-RSH-CAM supercell at one k-point, with the atoms held where r²SCAN+rVV10 left them after a search in PBEsol, and corrected for its size", "program": "VASP 6.6.1, with our DFT code for the band gap and the permittivities, and pydefect 0.10.1 for the correction", "known_error": "Seven anion vacancies' levels were 0.2 eV from measured ones on average."}, "notes": ["Charges from +3 to −1 were calculated, in a supercell of 136 atoms whose images lie 10.5 Å apart. There, at one mean-value k-point, away from Γ, VASP relaxed eight defect structures with PBEsol, and then, with r²SCAN+rVV10, the best at each charge that the defect held. A relaxation stops, often at its first step in the second functional, once it is predicted to gain under 4 meV more in the first or 8 meV in the second, and that gain is counted. One that runs out of steps may have up to 50 meV left. The size correction (after Kumagai and Oba) uses a static permittivity of 3.1 to 4.1 by axis.", "In our tests on nine oxides of Zn, Cd or main-group metals, DD-RSH-CAM's gap was always wider than the measured one, by 0.7 eV on average. So this gap may be too wide, and levels may lie nearer one edge or both than is given.", "The remaining notes are on the crystal's structure and ground state.", "In a crystal of molecules, the gap in r²SCAN+rVV10 was typically 35 to 45% narrower than by G₀W₀ in our tests."], "caution": "Some of these results are doubtful; see the notes after them.", "structure": {"cell": {"a": 6.341, "b": 8.372, "c": 12.366}, "sites": [["C", "4a", 0.0235, 0.1794, 0.1755], ["C", "4a", 0.0422, 0.5949, 0.4089], ["C", "4a", 0.1025, 0.4437, 0.8282], ["C", "4a", 0.1147, 0.7229, 0.2307], ["C", "4a", 0.1725, 0.3553, 0.7331], ["C", "4a", 0.2374, 0.4643, 0.9278], ["H", "4a", 0.0653, 0.9589, 0.6573], ["H", "4a", 0.0922, 0.2513, 0.3917], ["H", "4a", 0.0552, 0.3065, 0.6779], ["H", "4a", 0.1363, 0.8533, 0.23], ["H", "4a", 0.1842, 0.2231, 0.1806], ["H", "4a", 0.1672, 0.3969, 0.9949], ["H", "4a", 0.1613, 0.6483, 0.0226], ["O", "4a", 0.0158, 0.6733, 0.132], ["O", "4a", 0.1795, 0.5268, 0.7352], ["O", "4a", 0.2369, 0.6296, 0.9536], ["Br", "4a", 0.1533, 0.0412, 0.9791]], "relaxed_in": "r²SCAN+rVV10", "starting_structure": "a measured one from the Crystallography Open Database"}, "values": {"host_band_gap_eV": 7.3, "stable_charges": [1, 0, -1], "transition_levels": [{"charges": "+1/0", "above_valence_band_eV": 1.54, "below_conduction_band_eV": 5.76}, {"charges": "0/-1", "above_valence_band_eV": 5.31, "below_conduction_band_eV": 1.99}]}, "ground_state": {"method": "r²SCAN+rVV10", "program": "our DFT code", "energy_above_hull_meV_per_atom": 347, "magnetic_order": "none"}, "notes_on_the_results": {"notes": ["VASP then ran DD-RSH-CAM on three of the defect's structures and on the perfect cell, with the atoms held. Those are the states that were stable in r²SCAN or might become so, and the hybrid hasn't tested any other charge. The valence-band top is the perfect cell's highest level, moved by r²SCAN's step from its k-point to the true top, and the gap of 7.3 eV is DD-RSH-CAM's by our DFT code. DD-RSH-CAM's share of exact exchange falls from 100% at short range to 36% at long range, which is the inverse of the crystal's electronic permittivity, and is half way between at 0.4 Å.", "As the Fermi level rises through the gap, the defect's charge goes from +1 to 0, then −1. (+1/0) lies 1.54 eV above the valence-band top and 5.76 eV below the conduction-band bottom. (0/−1) lies 5.31 eV above the valence-band top and 1.99 eV below the conduction-band bottom.", "Counting from the valence-band top, the study from r²SCAN+rVV10's energies, in HSE06's gap of 5.4 eV, has (+1/0) at 0.80 eV; (0/−1) at 3.95 eV. That puts (+1/0) 4.57 eV and (0/−1) 1.41 eV below HSE06's conduction-band bottom.", "At a charge of +1, its nearest C (at first 1.91 Å away) moves about 0.3 Å outwards. At a charge of 0, with one unpaired electron and 72% of the atoms' spin on one C, its nearest C (at first 1.91 Å away) moves about 0.05 Å outwards. At a charge of −1, its nearest C (at first 1.91 Å away) moves by under 0.05 Å on average.", "At a charge of +1, DD-RSH-CAM leaves a force of 1.3 eV/Å, net of any in the perfect cell, on an atom, so that state might gain up to some tenths of an eV by relaxing.", "The remaining notes are on the crystal's structure and ground state.", "Its volume ends 5% smaller than in the measured structure from which it began. The calculation leaves out thermal and zero-point expansion."]}, "run_times": {"this_property": ["Our DFT code, r²SCAN DFPT permittivity and Born charges with their ground state (68 atoms, 18 k-points, further k-points of its own for the field's response): 32 s on 16 vCPUs (Intel Xeon).", "Our DFT code, RPA@r²SCAN dielectric matrix at one q-point with its ground state (68 atoms, 2 k-points, 2,738 empty bands, 100 eV screening cutoff): 4.9 min on 16 vCPUs (Intel Xeon).", "Our DFT code, DD-RSH-CAM single point (68 atoms, 12 k-points): 1.8 min on 32 vCPUs (Intel Xeon).", "Our DFT code, r²SCAN single point, 2 runs (68 atoms): 13 s (18 k-points) and 17 s (72 k-points) on 16 vCPUs.", "Our DFT code, r²SCAN single point with band energies, 3 runs (68 atoms): from 9 s (18 k-points, bands at 4 k-points) to 26 s (18 k-points, bands at 36 k-points) on 16 vCPUs (AMD EPYC), summing to 53 s.", "Our DFT code, HSE06 single point (68 atoms, 12 k-points): 82 s on 32 vCPUs (Intel Xeon).", "Our DFT code, r²SCAN DFPT Γ-point phonons, permittivity and Born charges with their ground state (68 atoms, 18 k-points, further k-points of its own for the field's response): 2.6 min on 16 vCPUs (AMD EPYC).", "pydefect, finite-size charge corrections, 10 runs: 2 to 4 s each on 4 vCPUs (AMD EPYC), summing to 27 s.", "Its runs, timed or not, include those on the perfect crystal, and the semilocal search for the defect's structures."]}}